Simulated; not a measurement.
{"material": "amorphous Ta₀.₇Ga₀.₃O₂.₂ on GaN", "family": "amorphous insulators on GaN and silicon carbide", "design": {"channel": "GaN", "host": "Ta", "guest": "Ga", "share": 0.3, "nitrogen": 0}, "what": "one periodic stack of amorphous Ta₀.₇Ga₀.₃O₂.₂ and GaN(0001), with two interfaces", "formula": "Ga130Ta24H18N120O84", "method": "Quenched from the melt with the learned potential PET-MAD, and partly relaxed in r²SCAN with the channel's inner planes held. The barriers use this stack's line-up, HSE06 edges for the channel, and dielectric-dependent PBE0 edges for the vibrating glass. The channel is two mirrored halves, whose backs are capped with hydrogen and face each other across a gap.", "check_against_measurements": {"summary": "Barriers for holes were compared with 18 photoemission values from three groups, mostly of simple oxides on GaN. A change of insulator within one group's values was 0.63 eV off, against 1.03 eV for predicting no change, but among the metal oxides alone it was hardly better than predicting no change. Barriers for electrons failed the same check (1.6 eV off, no better than no change), and oxynitrides, the interface's own dipole and the other properties are unchecked.", "properties": {"barrier for holes": {"bar": "missed, with an error in a change of 0.63 eV, where 0.5 was allowed and predicting no change gives 1.03", "least_change_taken_as_resolved": "0.65 eV"}}, "failed": {"barrier for electrons": "an error in a change of 1.63 eV, against a bar of 0.50 and 1.60 for predicting no change"}}, "known_limit": "Against 12 measured cases on GaN and SiC, ten of this method's conduction edges were within about 0.8 eV, as often high as low. MgO's was about 3 eV too low, and that of an oxide of Al and Ti 1.5 eV too high. So a change in the barrier for electrons between insulators was no better than predicting none.", "caveats": ["By our own rule, a cell is partly crystallised if its cations' strongest Bragg peak is over half a perfect crystal's. Glassy ones have 0.15 to 0.4 of it, and some lie between.", "The hybrid's gaps of these glasses can miss those of real films by about 2 eV either way. Silica's is 9.9 eV against a measured 8.9 (Afanas'ev and Stesmans, 2000), and MgO's barriers on GaN are 2.3 eV for holes and 0.1 for electrons, against a measured 1.2 and 2.8 (Supardan and colleagues, 2019)."], "against_photoemission": "This very pair wasn't compared. In the check's Ta₂O₅ on GaN, the insulator's conduction edge over the channel's valence edge is 0.78 eV above one group's measured value, and the barrier for holes is 0.44 eV above one group's measured value. This design may miss by another amount.", "quench_ps": 13.8, "partly_crystallised": false, "strongest_bragg_peak_of_the_cations": 0.22, "barriers_ev": {"electrons": 1.371, "holes": 1.529}, "r2scan_gap_at_one_k_point_ev": 2.32, "largest_force_left_ev_angstrom": 0.082, "structure_from_learned_potential": {"lattice_angstrom": [[9.567, 5.524, 0.0], [-9.567, 5.524, 0.0], [0.0, 0.0, 46.423]], "sites_fractional": [["Ga", 0.0066, 0.5132, 0.6079], ["Ga", 0.1721, 0.8387, 0.6051], ["Ga", 0.0068, 0.0048, 0.6026], ["Ga", 0.1753, 0.3398, 0.6073], ["Ga", 0.3397, 0.6679, 0.6029], ["Ga", 0.3333, 0.1687, 0.6052], ["Ga", 0.5086, 0.5017, 0.6033], ["Ga", 0.6721, 0.8362, 0.6033], ["Ga", 0.5018, 0.999, 0.6045], ["Ga", 0.6704, 0.3354, 0.6049], ["Ga", 0.8364, 0.6693, 0.6033], ["Ga", 0.8396, 0.1747, 0.6024], ["N", 0.1759, 0.6739, 0.5909], ["N", 0.3389, 0.0041, 0.591], ["N", 0.1695, 0.173, 0.5902], ["N", 0.3407, 0.502, 0.5903], ["N", 0.506, 0.836, 0.59], ["N", 0.5024, 0.332, 0.5908], ["N", 0.6711, 0.6709, 0.5899], ["N", 0.8376, 0.004, 0.5903], ["N", 0.6679, 0.1677, 0.5914], ["N", 0.8357, 0.5014, 0.5906], ["N", 0.0029, 0.8358, 0.5902], ["N", 0.0083, 0.3442, 0.5926], ["Ga", 0.1673, 0.6674, 0.549], ["Ga", 0.3337, 0.0004, 0.5489], ["Ga", 0.1675, 0.1684, 0.5486], ["Ga", 0.3338, 0.4995, 0.5486], ["Ga", 0.5005, 0.8336, 0.5482], ["Ga", 0.5001, 0.3325, 0.5487], ["Ga", 0.6672, 0.6671, 0.5481], ["Ga", 0.8339, 0.0003, 0.5482], ["Ga", 0.6662, 0.1668, 0.5487], ["Ga", 0.8341, 0.4998, 0.5488], ["Ga", 0.0005, 0.8334, 0.5483], ["Ga", 0.0028, 0.3366, 0.5496], ["N", 0.0, 0.5, 0.5347], ["N", 0.1667, 0.8333, 0.5347], ["N", 0.0, 0.0, 0.5347], ["N", 0.1667, 0.3333, 0.5347], ["N", 0.3333, 0.6667, 0.5347], ["N", 0.3333, 0.1667, 0.5347], ["N", 0.5, 0.5, 0.5347], ["N", 0.6667, 0.8333, 0.5347], ["N", 0.5, 0.0, 0.5347], ["N", 0.6667, 0.3333, 0.5347], ["N", 0.8333, 0.6667, 0.5347], ["N", 0.8333, 0.1667, 0.5347], ["Ga", 0.0, 0.5, 0.4925], ["Ga", 0.1667, 0.8333, 0.4925], ["Ga", 0.0, 0.0, 0.4925], ["Ga", 0.1667, 0.3333, 0.4925], ["Ga", 0.3333, 0.6667, 0.4925], ["Ga", 0.3333, 0.1667, 0.4925], ["Ga", 0.5, 0.5, 0.4925], ["Ga", 0.6667, 0.8333, 0.4925], ["Ga", 0.5, 0.0, 0.4925], ["Ga", 0.6667, 0.3333, 0.4925], ["Ga", 0.8333, 0.6667, 0.4925], ["Ga", 0.8333, 0.1667, 0.4925], ["N", 0.1667, 0.6667, 0.4787], ["N", 0.3333, 1.0, 0.4787], ["N", 0.1667, 0.1667, 0.4787], ["N", 0.3333, 0.5, 0.4787], ["N", 0.5, 0.8333, 0.4787], ["N", 0.5, 0.3333, 0.4787], ["N", 0.6667, 0.6667, 0.4787], ["N", 0.8333, 1.0, 0.4787], ["N", 0.6667, 0.1667, 0.4787], ["N", 0.8333, 0.5, 0.4787], ["N", 0.0, 0.8333, 0.4787], ["N", 1.0, 0.3333, 0.4787], ["Ga", 0.1667, 0.6667, 0.4366], ["Ga", 0.3333, 1.0, 0.4366], ["Ga", 0.1667, 0.1667, 0.4366], ["Ga", 0.3333, 0.5, 0.4366], ["Ga", 0.5, 0.8333, 0.4366], ["Ga", 0.5, 0.3333, 0.4366], ["Ga", 0.6667, 0.6667, 0.4366], ["Ga", 0.8333, 1.0, 0.4366], ["Ga", 0.6667, 0.1667, 0.4366], ["Ga", 0.8333, 0.5, 0.4366], ["Ga", 0.0, 0.8333, 0.4366], ["Ga", 1.0, 0.3333, 0.4366], ["N", 0.0, 0.5, 0.4228], ["N", 0.1667, 0.8333, 0.4228], ["N", 0.0, 0.0, 0.4228], ["N", 0.1667, 0.3333, 0.4228], ["N", 0.3333, 0.6667, 0.4228], ["N", 0.3333, 0.1667, 0.4228], ["N", 0.5, 0.5, 0.4228], ["N", 0.6667, 0.8333, 0.4228], ["N", 0.5, 0.0, 0.4228], ["N", 0.6667, 0.3333, 0.4228], ["N", 0.8333, 0.6667, 0.4228], ["N", 0.8333, 0.1667, 0.4228], ["Ga", 0.0, 0.5, 0.3806], ["Ga", 0.1667, 0.8333, 0.3806], ["Ga", 0.0, 0.0, 0.3806], ["Ga", 0.1667, 0.3333, 0.3806], ["Ga", 0.3333, 0.6667, 0.3806], ["Ga", 0.3333, 0.1667, 0.3806], ["Ga", 0.5, 0.5, 0.3806], ["Ga", 0.6667, 0.8333, 0.3806], ["Ga", 0.5, 0.0, 0.3806], ["Ga", 0.6667, 0.3333, 0.3806], ["Ga", 0.8333, 0.6667, 0.3806], ["Ga", 0.8333, 0.1667, 0.3806], ["N", 0.1667, 0.6667, 0.3668], ["N", 0.3333, 1.0, 0.3668], ["N", 0.1667, 0.1667, 0.3668], ["N", 0.3333, 0.5, 0.3668], ["N", 0.5, 0.8333, 0.3668], ["N", 0.5, 0.3333, 0.3668], ["N", 0.6667, 0.6667, 0.3668], ["N", 0.8333, 1.0, 0.3668], ["N", 0.6667, 0.1667, 0.3668], ["N", 0.8333, 0.5, 0.3668], ["N", 0.0, 0.8333, 0.3668], ["N", 1.0, 0.3333, 0.3668], ["H", 0.3333, 1.0, 0.3448], ["H", 0.1667, 0.1667, 0.3448], ["H", 0.3333, 0.5, 0.3448], ["H", 0.5, 0.8333, 0.3448], ["H", 0.6667, 0.6667, 0.3448], ["H", 0.6667, 0.1667, 0.3448], ["H", 0.8333, 0.5, 0.3448], ["H", 0.0, 0.8333, 0.3448], ["H", 1.0, 0.3333, 0.3448], ["Ga", 0.002, 0.5031, 0.0011], ["Ga", 0.1653, 0.8341, 0.0018], ["Ga", 0.9925, 0.0007, 0.9984], ["Ga", 0.1656, 0.3322, 0.9997], ["Ga", 0.3313, 0.6669, 0.0012], ["Ga", 0.3292, 0.1664, 0.999], ["Ga", 0.4989, 0.4987, 0.9992], ["Ga", 0.6628, 0.8294, 0.0015], ["Ga", 0.5033, 0.9988, 0.9992], ["Ga", 0.6582, 0.3296, 0.9982], ["Ga", 0.8297, 0.6658, 0.0004], ["Ga", 0.8328, 0.1724, 0.9992], ["N", 0.1662, 0.6682, 0.0154], ["N", 0.3358, 0.0024, 0.0125], ["N", 0.1619, 0.1634, 0.0135], ["N", 0.3321, 0.4993, 0.0131], ["N", 0.4975, 0.8315, 0.015], ["N", 0.4947, 0.3314, 0.0139], ["N", 0.6628, 0.6635, 0.015], ["N", 0.828, 0.0017, 0.0132], ["N", 0.6657, 0.1686, 0.0132], ["N", 0.8295, 0.4964, 0.0125], ["N", 0.9971, 0.8359, 0.0131], ["N", 0.0002, 0.3347, 0.014], ["Ga", 0.1669, 0.6666, 0.0566], ["Ga", 0.3346, 0.0012, 0.0553], ["Ga", 0.1661, 0.1661, 0.0554], ["Ga", 0.3336, 0.4998, 0.0555], ["Ga", 0.4998, 0.8333, 0.0563], ["Ga", 0.4995, 0.3332, 0.0555], ["Ga", 0.6657, 0.6658, 0.0562], ["Ga", 0.833, 0.0006, 0.0555], ["Ga", 0.6668, 0.1672, 0.0553], ["Ga", 0.8323, 0.4989, 0.0552], ["Ga", 0.9993, 0.8341, 0.0555], ["Ga", 0.0002, 0.3332, 0.0558], ["N", 0.0, 0.5, 0.0697], ["N", 0.1667, 0.8333, 0.0697], ["N", 0.0, 0.0, 0.0697], ["N", 0.1667, 0.3333, 0.0697], ["N", 0.3333, 0.6667, 0.0697], ["N", 0.3333, 0.1667, 0.0697], ["N", 0.5, 0.5, 0.0697], ["N", 0.6667, 0.8333, 0.0697], ["N", 0.5, 0.0, 0.0697], ["N", 0.6667, 0.3333, 0.0697], ["N", 0.8333, 0.6667, 0.0697], ["N", 0.8333, 0.1667, 0.0697], ["Ga", 0.0, 0.5, 0.1119], ["Ga", 0.1667, 0.8333, 0.1119], ["Ga", 0.0, 0.0, 0.1119], ["Ga", 0.1667, 0.3333, 0.1119], ["Ga", 0.3333, 0.6667, 0.1119], ["Ga", 0.3333, 0.1667, 0.1119], ["Ga", 0.5, 0.5, 0.1119], ["Ga", 0.6667, 0.8333, 0.1119], ["Ga", 0.5, 0.0, 0.1119], ["Ga", 0.6667, 0.3333, 0.1119], ["Ga", 0.8333, 0.6667, 0.1119], ["Ga", 0.8333, 0.1667, 0.1119], ["N", 0.1667, 0.6667, 0.1257], ["N", 0.3333, 1.0, 0.1257], ["N", 0.1667, 0.1667, 0.1257], ["N", 0.3333, 0.5, 0.1257], ["N", 0.5, 0.8333, 0.1257], ["N", 0.5, 0.3333, 0.1257], ["N", 0.6667, 0.6667, 0.1257], ["N", 0.8333, 1.0, 0.1257], ["N", 0.6667, 0.1667, 0.1257], ["N", 0.8333, 0.5, 0.1257], ["N", 0.0, 0.8333, 0.1257], ["N", 1.0, 0.3333, 0.1257], ["Ga", 0.1667, 0.6667, 0.1678], ["Ga", 0.3333, 1.0, 0.1678], ["Ga", 0.1667, 0.1667, 0.1678], ["Ga", 0.3333, 0.5, 0.1678], ["Ga", 0.5, 0.8333, 0.1678], ["Ga", 0.5, 0.3333, 0.1678], ["Ga", 0.6667, 0.6667, 0.1678], ["Ga", 0.8333, 1.0, 0.1678], ["Ga", 0.6667, 0.1667, 0.1678], ["Ga", 0.8333, 0.5, 0.1678], ["Ga", 0.0, 0.8333, 0.1678], ["Ga", 1.0, 0.3333, 0.1678], ["N", 0.0, 0.5, 0.1816], ["N", 0.1667, 0.8333, 0.1816], ["N", 0.0, 0.0, 0.1816], ["N", 0.1667, 0.3333, 0.1816], ["N", 0.3333, 0.6667, 0.1816], ["N", 0.3333, 0.1667, 0.1816], ["N", 0.5, 0.5, 0.1816], ["N", 0.6667, 0.8333, 0.1816], ["N", 0.5, 0.0, 0.1816], ["N", 0.6667, 0.3333, 0.1816], ["N", 0.8333, 0.6667, 0.1816], ["N", 0.8333, 0.1667, 0.1816], ["Ga", 0.0, 0.5, 0.2238], ["Ga", 0.1667, 0.8333, 0.2238], ["Ga", 0.0, 0.0, 0.2238], ["Ga", 0.1667, 0.3333, 0.2238], ["Ga", 0.3333, 0.6667, 0.2238], ["Ga", 0.3333, 0.1667, 0.2238], ["Ga", 0.5, 0.5, 0.2238], ["Ga", 0.6667, 0.8333, 0.2238], ["Ga", 0.5, 0.0, 0.2238], ["Ga", 0.6667, 0.3333, 0.2238], ["Ga", 0.8333, 0.6667, 0.2238], ["Ga", 0.8333, 0.1667, 0.2238], ["N", 0.1667, 0.6667, 0.2376], ["N", 0.3333, 1.0, 0.2376], ["N", 0.1667, 0.1667, 0.2376], ["N", 0.3333, 0.5, 0.2376], ["N", 0.5, 0.8333, 0.2376], ["N", 0.5, 0.3333, 0.2376], ["N", 0.6667, 0.6667, 0.2376], ["N", 0.8333, 1.0, 0.2376], ["N", 0.6667, 0.1667, 0.2376], ["N", 0.8333, 0.5, 0.2376], ["N", 0.0, 0.8333, 0.2376], ["N", 1.0, 0.3333, 0.2376], ["H", 0.3333, 1.0, 0.2595], ["H", 0.1667, 0.1667, 0.2595], ["H", 0.3333, 0.5, 0.2595], ["H", 0.5, 0.8333, 0.2595], ["H", 0.6667, 0.6667, 0.2595], ["H", 0.6667, 0.1667, 0.2595], ["H", 0.8333, 0.5, 0.2595], ["H", 0.0, 0.8333, 0.2595], ["H", 1.0, 0.3333, 0.2595], ["O", 0.6162, 0.7577, 0.8004], ["Ta", 0.5067, 0.8235, 0.6665], ["O", 0.2189, 0.9196, 0.8027], ["O", 0.1002, 0.0068, 0.9088], ["O", 0.5796, 0.452, 0.6978], ["O", 0.0722, 0.9205, 0.8539], ["O", 0.3098, 0.9929, 0.6893], ["O", 0.0808, 0.526, 0.7569], ["O", 0.6384, 0.5782, 0.7524], ["O", 0.6844, 0.8543, 0.6449], ["O", 0.2341, 0.1645, 0.7875], ["O", 0.1982, 0.4031, 0.7975], ["O", 0.2791, 0.0207, 0.7478], ["Ta", 0.1577, 0.1691, 0.9318], ["O", 0.609, 0.8341, 0.7436], ["Ta", 0.4979, 0.8206, 0.9372], ["O", 0.9068, 0.4334, 0.8582], ["O", 0.684, 0.9659, 0.6906], ["Ta", 0.6544, 0.0105, 0.7297], ["O", 0.8443, 0.0071, 0.7867], ["O", 0.081, 0.1747, 0.8362], ["O", 0.3419, 0.8046, 0.9157], ["O", 0.0, 0.9329, 0.8015], ["O", 0.5341, 0.9728, 0.9614], ["Ta", 0.8539, 0.0311, 0.6625], ["Ta", 0.8002, 0.8699, 0.8153], ["Ta", 0.6955, 0.4974, 0.6666], ["O", 0.5288, 0.6865, 0.9169], ["O", 0.5335, 0.5046, 0.6434], ["O", 0.0052, 0.1996, 0.9159], ["O", 0.1373, 0.7246, 0.7136], ["Ta", 0.4911, 0.3244, 0.9327], ["Ga", 0.5097, 0.5395, 0.7233], ["O", 0.3547, 0.7106, 0.8078], ["Ga", 0.9849, 0.2567, 0.7205], ["O", 0.3316, 0.1542, 0.8484], ["O", 0.7841, 0.4259, 0.7427], ["Ta", 0.2533, 0.1874, 0.7457], ["O", 0.4108, 0.8174, 0.7002], ["Ta", 0.1709, 0.0223, 0.6715], ["O", 0.3151, 0.304, 0.9132], ["Ta", 0.1701, 0.0654, 0.8253], ["O", 0.6407, 0.3561, 0.8512], ["Ga", 0.0737, 0.5437, 0.8758], ["O", 0.7945, 0.8737, 0.8578], ["O", 0.0116, 0.8584, 0.685], ["O", 0.1568, 0.3222, 0.9599], ["Ta", 0.072, 0.3338, 0.8259], ["O", 0.5088, 0.4892, 0.9592], ["Ta", 0.6384, 0.4153, 0.7639], ["O", 0.9906, 0.4126, 0.7071], ["Ta", 0.4761, 0.7582, 0.7762], ["O", 0.3348, 0.6842, 0.9609], ["O", 0.7186, 0.0069, 0.8313], ["Ta", 0.4177, 0.0294, 0.7842], ["O", 0.4922, 0.9507, 0.6442], ["O", 0.6717, 0.3465, 0.6452], ["O", 0.9978, 0.6085, 0.8158], ["O", 0.7999, 0.661, 0.9621], ["Ga", 0.2002, 0.4636, 0.7609], ["O", 0.5991, 0.0727, 0.8712], ["O", 0.9799, 0.7028, 0.7589], ["O", 0.2944, 0.1479, 0.6434], ["Ta", 0.981, 0.8255, 0.8895], ["Ta", 0.6703, 0.6537, 0.9349], ["O", 0.838, 0.1622, 0.6425], ["Ga", 0.764, 0.1092, 0.7969], ["O", 0.8207, 0.6645, 0.6434], ["O", 0.6002, 0.297, 0.96], ["O", 0.2108, 0.3645, 0.646], ["O", 0.4219, 0.3498, 0.7431], ["Ta", 0.9741, 0.5498, 0.7272], ["O", 0.0534, 0.7288, 0.9101], ["O", 0.3865, 0.6665, 0.6426], ["Ta", 0.3076, 0.89, 0.7206], ["O", 0.359, 0.845, 0.761], ["Ta", 0.657, 0.934, 0.8694], ["O", 0.8233, 0.7926, 0.9114], ["O", 0.001, 0.0196, 0.6433], ["O", 0.1409, 0.2913, 0.7426], ["O", 0.9557, 0.125, 0.6942], ["O", 0.4515, 0.604, 0.6925], ["Ga", 0.3735, 0.4963, 0.66], ["O", 0.9793, 0.0268, 0.9588], ["O", 0.8311, 0.7038, 0.8139], ["O", 0.0204, 0.57, 0.6444], ["Ga", 0.9999, 0.7068, 0.6629], ["O", 0.8204, 0.1638, 0.7417], ["Ga", 0.8491, 0.0578, 0.937], ["O", 0.8526, 0.2029, 0.959], ["O", 0.1518, 0.8631, 0.6434], ["O", 0.6472, 0.8018, 0.9619], ["O", 0.8653, 0.5666, 0.6913], ["O", 0.478, 0.0737, 0.8219], ["Ta", 0.0186, 0.7644, 0.7955], ["O", 0.0985, 0.5041, 0.9128], ["O", 0.491, 0.7781, 0.8626], ["O", 0.7128, 0.451, 0.8], ["Ta", 0.5111, 0.1778, 0.8614], ["O", 0.8598, 0.6504, 0.8671], ["O", 0.1789, 0.4818, 0.8521], ["Ta", 0.1694, 0.6903, 0.9362], ["O", 0.515, 0.215, 0.7721], ["O", 0.5188, 0.0564, 0.7259], ["Ga", 0.3156, 0.6924, 0.8456], ["O", 0.4866, 0.2062, 0.9009], ["O", 0.0406, 0.517, 0.9619], ["Ga", 0.0253, 0.3566, 0.9413], ["O", 0.1646, 0.8104, 0.9628], ["O", 0.6285, 0.4889, 0.9135], ["O", 0.3869, 0.5879, 0.7547], ["O", 0.19, 0.7202, 0.8635], ["O", 0.308, 0.1781, 0.9589], ["O", 0.1967, 0.1351, 0.7069], ["Ta", 0.821, 0.5211, 0.838], ["O", 0.5915, 0.0092, 0.7784], ["O", 0.8989, 0.2821, 0.8087], ["O", 0.6941, 0.9646, 0.9123]]}, "structure_after_r2scan": {"lattice_angstrom": [[9.567, 5.524, 0.0], [-9.567, 5.524, 0.0], [0.0, 0.0, 46.423]], "sites_fractional": [["Ga", 0.0051, 0.511, 0.6077], ["Ga", 0.1708, 0.8375, 0.605], ["Ga", 0.0054, 0.0036, 0.6027], ["Ga", 0.1731, 0.3387, 0.6066], ["Ga", 0.3389, 0.6666, 0.6034], ["Ga", 0.3313, 0.1675, 0.6055], ["Ga", 0.5064, 0.5015, 0.6044], ["Ga", 0.6713, 0.8361, 0.6028], ["Ga", 0.5003, 0.0009, 0.6031], ["Ga", 0.6692, 0.3352, 0.6047], ["Ga", 0.8348, 0.6679, 0.6035], ["Ga", 0.8391, 0.1739, 0.6026], ["N", 0.1752, 0.6727, 0.5911], ["N", 0.3364, 0.0037, 0.5906], ["N", 0.1682, 0.1715, 0.5902], ["N", 0.3402, 0.5022, 0.5904], ["N", 0.5043, 0.8358, 0.5901], ["N", 0.5007, 0.3323, 0.5912], ["N", 0.6693, 0.6697, 0.5902], ["N", 0.837, 0.0039, 0.5901], ["N", 0.6683, 0.1683, 0.5911], ["N", 0.8347, 0.501, 0.5905], ["N", 0.0015, 0.8346, 0.5903], ["N", 0.0066, 0.3429, 0.5922], ["Ga", 0.1674, 0.6673, 0.5491], ["Ga", 0.3331, 0.0005, 0.5487], ["Ga", 0.1673, 0.1682, 0.5486], ["Ga", 0.334, 0.4998, 0.5486], ["Ga", 0.5001, 0.8333, 0.5481], ["Ga", 0.4997, 0.3328, 0.549], ["Ga", 0.6668, 0.6666, 0.5482], ["Ga", 0.834, 0.0005, 0.5481], ["Ga", 0.6667, 0.1672, 0.5485], ["Ga", 0.834, 0.4999, 0.5488], ["Ga", 0.0002, 0.8333, 0.5484], ["Ga", 0.0024, 0.3363, 0.5495], ["N", 0.0, 0.5, 0.5347], ["N", 0.1667, 0.8333, 0.5347], ["N", 0.0, 0.0, 0.5347], ["N", 0.1667, 0.3333, 0.5347], ["N", 0.3333, 0.6667, 0.5347], ["N", 0.3333, 0.1667, 0.5347], ["N", 0.5, 0.5, 0.5347], ["N", 0.6667, 0.8333, 0.5347], ["N", 0.5, 0.0, 0.5347], ["N", 0.6667, 0.3333, 0.5347], ["N", 0.8333, 0.6667, 0.5347], ["N", 0.8333, 0.1667, 0.5347], ["Ga", 0.0, 0.5, 0.4925], ["Ga", 0.1667, 0.8333, 0.4925], ["Ga", 0.0, 0.0, 0.4925], ["Ga", 0.1667, 0.3333, 0.4925], ["Ga", 0.3333, 0.6667, 0.4925], ["Ga", 0.3333, 0.1667, 0.4925], ["Ga", 0.5, 0.5, 0.4925], ["Ga", 0.6667, 0.8333, 0.4925], ["Ga", 0.5, 0.0, 0.4925], ["Ga", 0.6667, 0.3333, 0.4925], ["Ga", 0.8333, 0.6667, 0.4925], ["Ga", 0.8333, 0.1667, 0.4925], ["N", 0.1667, 0.6667, 0.4787], ["N", 0.3333, 1.0, 0.4787], ["N", 0.1667, 0.1667, 0.4787], ["N", 0.3333, 0.5, 0.4787], ["N", 0.5, 0.8333, 0.4787], ["N", 0.5, 0.3333, 0.4787], ["N", 0.6667, 0.6667, 0.4787], ["N", 0.8333, 1.0, 0.4787], ["N", 0.6667, 0.1667, 0.4787], ["N", 0.8333, 0.5, 0.4787], ["N", 0.0, 0.8333, 0.4787], ["N", 1.0, 0.3333, 0.4787], ["Ga", 0.1667, 0.6667, 0.4366], ["Ga", 0.3333, 1.0, 0.4366], ["Ga", 0.1667, 0.1667, 0.4366], ["Ga", 0.3333, 0.5, 0.4366], ["Ga", 0.5, 0.8333, 0.4366], ["Ga", 0.5, 0.3333, 0.4366], ["Ga", 0.6667, 0.6667, 0.4366], ["Ga", 0.8333, 1.0, 0.4366], ["Ga", 0.6667, 0.1667, 0.4366], ["Ga", 0.8333, 0.5, 0.4366], ["Ga", 0.0, 0.8333, 0.4366], ["Ga", 1.0, 0.3333, 0.4366], ["N", 0.0, 0.5, 0.4228], ["N", 0.1667, 0.8333, 0.4228], ["N", 0.0, 0.0, 0.4228], ["N", 0.1667, 0.3333, 0.4228], ["N", 0.3333, 0.6667, 0.4228], ["N", 0.3333, 0.1667, 0.4228], ["N", 0.5, 0.5, 0.4228], ["N", 0.6667, 0.8333, 0.4228], ["N", 0.5, 0.0, 0.4228], ["N", 0.6667, 0.3333, 0.4228], ["N", 0.8333, 0.6667, 0.4228], ["N", 0.8333, 0.1667, 0.4228], ["Ga", 0.0, 0.5, 0.3806], ["Ga", 0.1667, 0.8333, 0.3806], ["Ga", 0.0, 0.0, 0.3806], ["Ga", 0.1667, 0.3333, 0.3806], ["Ga", 0.3333, 0.6667, 0.3806], ["Ga", 0.3333, 0.1667, 0.3806], ["Ga", 0.5, 0.5, 0.3806], ["Ga", 0.6667, 0.8333, 0.3806], ["Ga", 0.5, 0.0, 0.3806], ["Ga", 0.6667, 0.3333, 0.3806], ["Ga", 0.8333, 0.6667, 0.3806], ["Ga", 0.8333, 0.1667, 0.3806], ["N", 0.1667, 0.6667, 0.3668], ["N", 0.3333, 1.0, 0.3668], ["N", 0.1667, 0.1667, 0.3668], ["N", 0.3333, 0.5, 0.3668], ["N", 0.5, 0.8333, 0.3668], ["N", 0.5, 0.3333, 0.3668], ["N", 0.6667, 0.6667, 0.3668], ["N", 0.8333, 1.0, 0.3668], ["N", 0.6667, 0.1667, 0.3668], ["N", 0.8333, 0.5, 0.3668], ["N", 0.0, 0.8333, 0.3668], ["N", 1.0, 0.3333, 0.3668], ["H", 0.3333, 1.0, 0.3448], ["H", 0.1667, 0.1667, 0.3448], ["H", 0.3333, 0.5, 0.3448], ["H", 0.5, 0.8333, 0.3448], ["H", 0.6667, 0.6667, 0.3448], ["H", 0.6667, 0.1667, 0.3448], ["H", 0.8333, 0.5, 0.3448], ["H", 0.0, 0.8333, 0.3448], ["H", 1.0, 0.3333, 0.3448], ["Ga", 0.001, 0.5006, 0.0013], ["Ga", 0.1646, 0.8318, 0.0019], ["Ga", 0.9915, 0.9986, 0.9988], ["Ga", 0.1652, 0.3298, 0.9997], ["Ga", 0.3301, 0.6644, 0.0017], ["Ga", 0.328, 0.1633, 0.9991], ["Ga", 0.4976, 0.495, 0.9991], ["Ga", 0.6609, 0.8252, 0.0017], ["Ga", 0.5038, 0.9963, 0.999], ["Ga", 0.6562, 0.3259, 0.9981], ["Ga", 0.8285, 0.6628, 0.0004], ["Ga", 0.8322, 0.1704, 0.9995], ["N", 0.1655, 0.6661, 0.0155], ["N", 0.336, 0.0001, 0.0124], ["N", 0.1613, 0.1613, 0.0135], ["N", 0.3316, 0.4969, 0.0131], ["N", 0.4967, 0.8291, 0.015], ["N", 0.4935, 0.3284, 0.0138], ["N", 0.6617, 0.6599, 0.015], ["N", 0.8265, 0.9988, 0.0131], ["N", 0.6651, 0.1661, 0.0132], ["N", 0.8282, 0.4934, 0.0125], ["N", 0.9961, 0.8335, 0.0131], ["N", 0.0002, 0.3326, 0.014], ["Ga", 0.1668, 0.6665, 0.0568], ["Ga", 0.3348, 0.001, 0.0553], ["Ga", 0.1661, 0.1659, 0.0555], ["Ga", 0.3336, 0.4994, 0.0555], ["Ga", 0.4997, 0.8332, 0.0563], ["Ga", 0.4993, 0.333, 0.0556], ["Ga", 0.6655, 0.6653, 0.0563], ["Ga", 0.8326, 0.0003, 0.0555], ["Ga", 0.6666, 0.1669, 0.0554], ["Ga", 0.832, 0.4985, 0.0553], ["Ga", 0.999, 0.8338, 0.0556], ["Ga", 0.0002, 0.333, 0.0559], ["N", 0.0, 0.5, 0.0697], ["N", 0.1667, 0.8333, 0.0697], ["N", 0.0, 0.0, 0.0697], ["N", 0.1667, 0.3333, 0.0697], ["N", 0.3333, 0.6667, 0.0697], ["N", 0.3333, 0.1667, 0.0697], ["N", 0.5, 0.5, 0.0697], ["N", 0.6667, 0.8333, 0.0697], ["N", 0.5, 0.0, 0.0697], ["N", 0.6667, 0.3333, 0.0697], ["N", 0.8333, 0.6667, 0.0697], ["N", 0.8333, 0.1667, 0.0697], ["Ga", 0.0, 0.5, 0.1119], ["Ga", 0.1667, 0.8333, 0.1119], ["Ga", 0.0, 0.0, 0.1119], ["Ga", 0.1667, 0.3333, 0.1119], ["Ga", 0.3333, 0.6667, 0.1119], ["Ga", 0.3333, 0.1667, 0.1119], ["Ga", 0.5, 0.5, 0.1119], ["Ga", 0.6667, 0.8333, 0.1119], ["Ga", 0.5, 0.0, 0.1119], ["Ga", 0.6667, 0.3333, 0.1119], ["Ga", 0.8333, 0.6667, 0.1119], ["Ga", 0.8333, 0.1667, 0.1119], ["N", 0.1667, 0.6667, 0.1257], ["N", 0.3333, 1.0, 0.1257], ["N", 0.1667, 0.1667, 0.1257], ["N", 0.3333, 0.5, 0.1257], ["N", 0.5, 0.8333, 0.1257], ["N", 0.5, 0.3333, 0.1257], ["N", 0.6667, 0.6667, 0.1257], ["N", 0.8333, 1.0, 0.1257], ["N", 0.6667, 0.1667, 0.1257], ["N", 0.8333, 0.5, 0.1257], ["N", 0.0, 0.8333, 0.1257], ["N", 1.0, 0.3333, 0.1257], ["Ga", 0.1667, 0.6667, 0.1678], ["Ga", 0.3333, 1.0, 0.1678], ["Ga", 0.1667, 0.1667, 0.1678], ["Ga", 0.3333, 0.5, 0.1678], ["Ga", 0.5, 0.8333, 0.1678], ["Ga", 0.5, 0.3333, 0.1678], ["Ga", 0.6667, 0.6667, 0.1678], ["Ga", 0.8333, 1.0, 0.1678], ["Ga", 0.6667, 0.1667, 0.1678], ["Ga", 0.8333, 0.5, 0.1678], ["Ga", 0.0, 0.8333, 0.1678], ["Ga", 1.0, 0.3333, 0.1678], ["N", 0.0, 0.5, 0.1816], ["N", 0.1667, 0.8333, 0.1816], ["N", 0.0, 0.0, 0.1816], ["N", 0.1667, 0.3333, 0.1816], ["N", 0.3333, 0.6667, 0.1816], ["N", 0.3333, 0.1667, 0.1816], ["N", 0.5, 0.5, 0.1816], ["N", 0.6667, 0.8333, 0.1816], ["N", 0.5, 0.0, 0.1816], ["N", 0.6667, 0.3333, 0.1816], ["N", 0.8333, 0.6667, 0.1816], ["N", 0.8333, 0.1667, 0.1816], ["Ga", 0.0, 0.5, 0.2238], ["Ga", 0.1667, 0.8333, 0.2238], ["Ga", 0.0, 0.0, 0.2238], ["Ga", 0.1667, 0.3333, 0.2238], ["Ga", 0.3333, 0.6667, 0.2238], ["Ga", 0.3333, 0.1667, 0.2238], ["Ga", 0.5, 0.5, 0.2238], ["Ga", 0.6667, 0.8333, 0.2238], ["Ga", 0.5, 0.0, 0.2238], ["Ga", 0.6667, 0.3333, 0.2238], ["Ga", 0.8333, 0.6667, 0.2238], ["Ga", 0.8333, 0.1667, 0.2238], ["N", 0.1667, 0.6667, 0.2376], ["N", 0.3333, 1.0, 0.2376], ["N", 0.1667, 0.1667, 0.2376], ["N", 0.3333, 0.5, 0.2376], ["N", 0.5, 0.8333, 0.2376], ["N", 0.5, 0.3333, 0.2376], ["N", 0.6667, 0.6667, 0.2376], ["N", 0.8333, 1.0, 0.2376], ["N", 0.6667, 0.1667, 0.2376], ["N", 0.8333, 0.5, 0.2376], ["N", 0.0, 0.8333, 0.2376], ["N", 1.0, 0.3333, 0.2376], ["H", 0.3333, 1.0, 0.2595], ["H", 0.1667, 0.1667, 0.2595], ["H", 0.3333, 0.5, 0.2595], ["H", 0.5, 0.8333, 0.2595], ["H", 0.6667, 0.6667, 0.2595], ["H", 0.6667, 0.1667, 0.2595], ["H", 0.8333, 0.5, 0.2595], ["H", 0.0, 0.8333, 0.2595], ["H", 1.0, 0.3333, 0.2595], ["O", 0.6137, 0.7289, 0.8009], ["Ta", 0.5059, 0.838, 0.6642], ["O", 0.221, 0.9114, 0.8032], ["O", 0.0871, 0.9951, 0.9093], ["O", 0.58, 0.4455, 0.6984], ["O", 0.0773, 0.9183, 0.8551], ["O", 0.3056, 0.9831, 0.6903], ["O", 0.0754, 0.5153, 0.7559], ["O", 0.6222, 0.5528, 0.7542], ["O", 0.6803, 0.8573, 0.644], ["O", 0.22, 0.1526, 0.7883], ["O", 0.1753, 0.4006, 0.8005], ["O", 0.2738, 0.0062, 0.7483], ["Ta", 0.1531, 0.1602, 0.9318], ["O", 0.5968, 0.8123, 0.7426], ["Ta", 0.4965, 0.8113, 0.9377], ["O", 0.9361, 0.4128, 0.8536], ["O", 0.6791, 0.9613, 0.6902], ["Ta", 0.6488, 0.9937, 0.7306], ["O", 0.8355, 0.9766, 0.7855], ["O", 0.0783, 0.1743, 0.8382], ["O", 0.3425, 0.7996, 0.9162], ["O", 0.0004, 0.92, 0.8037], ["O", 0.5408, 0.9675, 0.9615], ["Ta", 0.8525, 0.0288, 0.6627], ["Ta", 0.7983, 0.8494, 0.8158], ["Ta", 0.6908, 0.4917, 0.6665], ["O", 0.5272, 0.6789, 0.9167], ["O", 0.5282, 0.5049, 0.6448], ["O", 0.0045, 0.1971, 0.9161], ["O", 0.1327, 0.712, 0.7129], ["Ta", 0.4856, 0.3086, 0.932], ["Ga", 0.4909, 0.5062, 0.7249], ["O", 0.3654, 0.7243, 0.8086], ["Ga", 0.9778, 0.2449, 0.7221], ["O", 0.341, 0.1519, 0.846], ["O", 0.7791, 0.4155, 0.7439], ["Ta", 0.2412, 0.1665, 0.7465], ["O", 0.4074, 0.8076, 0.6986], ["Ta", 0.1701, 0.0137, 0.672], ["O", 0.3119, 0.2904, 0.9127], ["Ta", 0.1674, 0.0675, 0.8269], ["O", 0.6601, 0.3368, 0.8525], ["Ga", 0.0866, 0.5421, 0.8757], ["O", 0.8013, 0.8566, 0.8588], ["O", 0.0085, 0.851, 0.6848], ["O", 0.1564, 0.3175, 0.9598], ["Ta", 0.0553, 0.3316, 0.8301], ["O", 0.5028, 0.4767, 0.9591], ["Ta", 0.6294, 0.3941, 0.7653], ["O", 0.9737, 0.3942, 0.7074], ["Ta", 0.4785, 0.7396, 0.7772], ["O", 0.3335, 0.6781, 0.9612], ["O", 0.7244, 0.9847, 0.831], ["Ta", 0.4154, 0.0062, 0.7858], ["O", 0.4875, 0.9649, 0.6433], ["O", 0.6658, 0.3417, 0.6449], ["O", 0.0036, 0.5926, 0.8137], ["O", 0.7959, 0.6498, 0.9621], ["Ga", 0.1887, 0.4473, 0.763], ["O", 0.6093, 0.0616, 0.8712], ["O", 0.9821, 0.6991, 0.759], ["O", 0.2914, 0.1412, 0.6437], ["Ta", 0.977, 0.8147, 0.8891], ["Ta", 0.6628, 0.6383, 0.9354], ["O", 0.8398, 0.1617, 0.6427], ["Ga", 0.7651, 0.088, 0.7959], ["O", 0.8167, 0.6596, 0.6436], ["O", 0.5936, 0.2838, 0.9601], ["O", 0.2045, 0.361, 0.645], ["O", 0.416, 0.321, 0.7441], ["Ta", 0.9669, 0.5378, 0.7269], ["O", 0.0567, 0.7276, 0.9105], ["O", 0.3891, 0.6683, 0.6437], ["Ta", 0.3032, 0.8746, 0.7212], ["O", 0.3536, 0.8276, 0.7603], ["Ta", 0.6635, 0.9205, 0.8701], ["O", 0.8158, 0.7689, 0.9107], ["O", 0.9961, 0.013, 0.6433], ["O", 0.1324, 0.277, 0.7441], ["O", 0.9508, 0.1165, 0.695], ["O", 0.3959, 0.5447, 0.6986], ["Ga", 0.362, 0.4868, 0.6619], ["O", 0.9751, 0.0216, 0.9592], ["O", 0.8373, 0.6858, 0.8153], ["O", 0.0141, 0.5618, 0.6445], ["Ga", 0.9965, 0.6987, 0.6632], ["O", 0.8147, 0.1458, 0.7438], ["Ga", 0.8489, 0.0573, 0.9375], ["O", 0.8534, 0.202, 0.9592], ["O", 0.15, 0.8553, 0.6434], ["O", 0.6391, 0.7849, 0.9625], ["O", 0.8616, 0.5592, 0.6915], ["O", 0.4792, 0.0486, 0.8235], ["Ta", 0.0257, 0.7563, 0.7957], ["O", 0.0966, 0.5011, 0.9132], ["O", 0.4967, 0.7678, 0.8635], ["O", 0.7069, 0.4352, 0.8013], ["Ta", 0.5165, 0.1624, 0.861], ["O", 0.8757, 0.6268, 0.8669], ["O", 0.1994, 0.4836, 0.8539], ["Ta", 0.1692, 0.6872, 0.9366], ["O", 0.5102, 0.1933, 0.7749], ["O", 0.5157, 0.0423, 0.7268], ["Ga", 0.322, 0.6842, 0.8461], ["O", 0.4835, 0.1902, 0.9003], ["O", 0.0412, 0.514, 0.9623], ["Ga", 0.0261, 0.3546, 0.9416], ["O", 0.1652, 0.8079, 0.9631], ["O", 0.6222, 0.4737, 0.9135], ["O", 0.3777, 0.5644, 0.7589], ["O", 0.1958, 0.7184, 0.8628], ["O", 0.302, 0.1672, 0.9588], ["O", 0.188, 0.1223, 0.7073], ["Ta", 0.8312, 0.5052, 0.8363], ["O", 0.5887, 0.985, 0.7786], ["O", 0.8872, 0.2601, 0.8083], ["O", 0.6988, 0.9549, 0.9129]]}, "definitions": "The barrier for holes is the channel's valence edge less the insulator's, and that for electrons is the insulator's conduction edge less the channel's. By our own rule, the glass's valence edge passes over one filled level for every 20 anions, which in oxides usually puts it 0.2 to 0.7 eV under the highest, and with nitrogen can put it further. Its conduction edge passes over up to as many empty levels that are spread over fewer than ten atoms.", "run_times": ["r²SCAN and HSE06 on the channel's crystal (4 atoms): 11 s on 16 vCPUs (Intel Xeon).", "melt, quench and vibrations of the glass with PET-MAD, 6 runs (96 atoms): 1,334 to 1,470 s each on 4 vCPUs (AMD EPYC).", "r²SCAN relaxation of the glass in the DFT code, 6 runs (96 atoms): 262 to 1,346 s each on 16 vCPUs (Intel Xeon).", "levels of the glass in the DFT code, once with HSE06 and twice with dielectric-dependent PBE0, 6 runs (96 atoms): 199 to 404 s each on 16 vCPUs (AMD EPYC).", "melt and quench of the insulator on the channel with PET-MAD, 10 runs (286 atoms): 1,028 to 1,871 s each on 16 vCPUs (AMD EPYC, Intel Xeon).", "r²SCAN relaxation of the stack in the DFT code, 10 runs (376 atoms): 336 to 898 s each on 16 vCPUs (AMD EPYC, Intel Xeon)."]}